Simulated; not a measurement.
{"formula": "BaAg2SnS4", "space_group": "I222", "property": "each d shell's own U and V, and the gap and moments with them", "method": {"name": "linear response for U and V, starting from the crystal as relaxed in r²SCAN", "program": "dft", "settings": {"element": "Ag"}, "run_in": "PBEsol+U+V", "as_run": ["Linear response in the DFT code, in PBEsol, gives this crystal no U. Ag has a full d shell, with every orbital at least 96% filled, and a full shell barely responds to a shift of its levels, so that a U from it would mean nothing."], "in_general": "U, the repulsion within a d shell, and V, that with the ligands' p shells, come from their occupations' response to shifted levels, self-consistently in PBEsol, on the ground state's structure and magnetic order. A U belongs to its functional and orbitals, here the 2+ ions'. Gaps missed measured ones by 0.7 eV on average. A 3d oxide's valence top can be falsely O p, as in LiCoO₂. The DFT code calculates the states, their responses and each U and V. Our own scripts take means, gaps and orbitals' shares from its outputs, and the middle of any V that it gives only as a range."}, "structure": {"cell": {"a": 6.862, "b": 7.232, "c": 8.188}, "sites": [["Ag", "4i", 0, 0, 0.3134], ["Ba", "2b", 0.5, 0, 0], ["Sn", "2d", 0, 0.5, 0], ["S", "8k", 0.2031, 0.3088, 0.1701]], "relaxed_in": "r²SCAN", "starting_structure": "a measured one from the Crystallography Open Database"}, "values": {"mean_U_by_linear_response_in_eV": null, "mean_V_to_the_ligands_by_linear_response_in_eV": null, "band_gap_by_PBEsol+U+V_in_eV": null, "largest_moment_of_an_atom_by_PBEsol+U+V_in_μB": null, "d_share_of_the_valence-band_top_by_PBEsol+U+V_in_%": null}, "notes_on_the_results": {"notes": ["Linear response in the DFT code, in PBEsol, gives this crystal no U. Ag has a full d shell, with every orbital at least 96% filled, and a full shell barely responds to a shift of its levels, so that a U from it would mean nothing."]}, "run_times": {"this_calculation": ["PBEsol+U+V ground state (8 atoms, 2×2×2 k-mesh): 2 s on 16 vCPUs (AMD EPYC)."]}}